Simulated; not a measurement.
{"material": "amorphous SiO₂/largely crystalline HfO₂ with an oxide layer of 50% Y and 50% Zr", "family": "dipole layers between amorphous silica and largely crystalline hafnia", "design": {"dopant": "Y", "codopant": "Zr", "share": 50}, "added_cations_1e14_per_cm2": {"Y": 3.63, "Zr": 3.63}, "method": "Learned potentials made this structure. NEP89 quenched the two films, and PET-MAD relaxed them, and then, with every mass set to 25 u, melted the middle of the stack at 5000 K, held it at 3200 K for 4.5 ps, cooled it to 1400 K in 9 ps and then to 100 K, and relaxed it. r²SCAN at 500 eV (PAW, Γ point, dipole correction) then relaxed it for up to 12 steps, towards 0.12 eV/Å. Atoms tagged 0 stayed where the potentials put them, and those tagged 2 moved as one body. The undoped stacks' and crystalline oxides' values were calculated beforehand in the DFT code, with the same PAW files. A threshold shift is the vacuum step of a blank, which is the same stack with a layer of HfO₂, less this stack's.", "check_against_measurements": "This method missed its check: for six elements, differences between mean shifts were 0.32 V off, where 0.25 was allowed and predicting no change gives 0.44. That supports a large change's direction, and not its size. The other quantities are unchecked. Measured with Y alone, in other stacks: −0.14 V for 0.1 nm of its oxide, and −0.22 V for 0.7 nm (Zheng et al., IEEE Transactions on Electron Devices, 2022). No measured shift was compared for Zr.", "limits": "There is no silicon channel, gate metal or fixed charge, and the layer was put at the interface by hand. The potentials have no explicit long-range electrostatics. PET-MAD's energies favour large dipoles more than r²SCAN's do, so it probably exaggerates differences between layers. The slab's free faces can set its gap. The melt's height is fixed by an assumed volume for each oxide, which the added thickness mostly repeats.", "note": "This is one small glass. Its step scatters from glass to glass by 0.6 to 1.2 V, depending on the layer, so only the mean of many is a prediction. A state's shares are as the DFT code divides it among the atoms, and another division would give other shares.", "zero_of_the_shifts": "The blank only adds HfO₂ to HfO₂, which should shift nothing, yet its vacuum step lies 0.26 ± 0.05 V from that of the stack with no layer, for an unknown cause. So the zero of these shifts is unsure by about that much, and those from the blank were mostly more negative than the measured ones.", "threshold_shift_of_all_cells_V": {"mean": -0.286, "standard_error": 0.068, "cells": 128, "mean_from_the_stack_with_no_layer": -0.021}, "r2SCAN": {"vacuum_step_hafnia_less_silica_eV": -1.846, "slab_gap_eV": 4.316, "highest_filled_state_shares": {"O": 0.94, "Si": 0.01, "Hf": 0.01, "Y": 0.0, "Zr": 0.04}, "lowest_empty_state_shares": {"O": 0.41, "Si": 0.0, "Hf": 0.57, "Y": 0.01, "Zr": 0.01}, "threshold_shift_V": 0.458, "largest_force_left_eV_per_angstrom": 0.113, "dopants": {"Y": {"effective_coordination_number": 5.3, "oxygen_bond_angstrom": 2.244, "share_of_its_oxygens_on_Si": 0.17, "share_of_its_oxygens_on_Hf": 0.83}, "Zr": {"effective_coordination_number": 4.83, "oxygen_bond_angstrom": 2.056, "share_of_its_oxygens_on_Si": 0.29, "share_of_its_oxygens_on_Hf": 0.53}}, "Si_O_Si_bridges": 44, "oxygens_on_one_Si": 8, "O_O_bonds": 0}, "structure_from_the_learned_potentials": {"cell_angstrom": [10.5, 10.5, 29.0], "elements": "O O O Si O O Si Si O O O O O O Si O O Si Si O O O Si O O Si Si Si Si O O O Si Si O O O O O O O O O Si O Si O O O O O O Si Si Si O Si O Si O Si O O Si O Si Si O O O O O O O Hf O O O Hf O O O Hf O O O O Hf Hf Hf O Hf Hf Hf O Hf Hf O Hf O Hf Hf O O O Hf Hf O O O O O Hf O O O Hf O O O Hf Hf O Hf O Hf Hf O O O O O O O O O Hf O O O O O O O Y Zr Zr O Zr O O O O Y Zr O Y O O O Y O O O O O", "tags": "0010101110110011100001100000111101010111100011001100110001111111000011002121222112111212221121211121112122122111121222122221211111122211222212121111111111111111111111", "positions_angstrom": [[1.993, 1.491, 8.724], [4.124, 2.274, 7.328], [2.426, 0.735, 12.225], [9.264, 4.665, 5.803], [0.073, 4.771, 14.014], [5.684, 2.677, 5.296], [6.077, 10.253, 8.688], [4.019, 4.337, 10.779], [8.562, 3.289, 9.732], [8.797, 4.752, 7.358], [3.431, 10.288, 14.524], [1.078, 5.887, 9.683], [2.145, 7.383, 7.788], [10.11, 0.345, 8.48], [6.522, 5.553, 10.2], [6.513, 6.875, 14.046], [3.403, 3.713, 9.451], [0.971, 0.713, 7.717], [4.201, 2.12, 5.722], [4.209, 0.537, 5.36], [8.827, 8.846, 5.813], [4.788, 3.048, 11.383], [10.187, 9.835, 9.839], [0.707, 1.694, 6.434], [6.186, 9.282, 5.792], [2.077, 8.446, 6.555], [9.853, 7.606, 6.123], [4.667, 9.713, 6.18], [5.566, 1.621, 11.212], [7.134, 8.582, 12.135], [8.745, 9.219, 10.182], [6.644, 4.784, 8.779], [0.854, 7.152, 8.752], [10.366, 3.622, 12.889], [7.365, 2.613, 7.427], [4.942, 5.646, 10.491], [4.688, 10.034, 7.769], [0.693, 8.555, 9.663], [0.55, 10.118, 13.689], [0.098, 0.282, 11.113], [4.954, 0.737, 12.453], [10.065, 7.369, 7.749], [2.804, 2.816, 5.149], [7.881, 3.848, 8.344], [5.615, 1.013, 9.676], [7.951, 3.27, 11.271], [1.689, 9.894, 7.16], [1.978, 3.761, 7.426], [0.966, 6.728, 12.198], [7.421, 6.877, 10.151], [3.549, 8.567, 5.88], [7.71, 10.076, 7.816], [3.576, 1.001, 13.337], [1.332, 5.485, 11.235], [2.926, 2.761, 8.295], [8.186, 3.61, 5.13], [1.425, 3.113, 6.04], [6.17, 9.044, 9.738], [7.493, 8.091, 13.629], [0.385, 4.21, 11.47], [7.407, 8.434, 10.567], [8.826, 3.295, 12.609], [7.122, 1.906, 11.493], [0.83, 0.699, 12.494], [9.304, 6.249, 5.386], [7.235, 2.443, 5.805], [7.643, 9.903, 6.206], [7.726, 0.898, 5.514], [6.634, 6.411, 18.138], [2.818, 4.978, 11.636], [0.268, 4.088, 5.47], [0.856, 7.983, 5.571], [8.324, 4.809, 23.817], [6.903, 1.197, 19.794], [1.78, 3.056, 23.441], [9.234, 2.8, 17.923], [8.322, 1.31, 23.813], [0.309, 10.058, 22.056], [9.695, 8.307, 22.343], [1.667, 4.867, 19.783], [7.771, 4.408, 15.711], [0.307, 3.059, 22.054], [1.451, 9.838, 15.382], [4.051, 2.975, 18.168], [6.897, 4.78, 19.994], [3.032, 10.064, 21.858], [1.262, 1.142, 16.263], [1.781, 10.058, 23.444], [1.781, 6.556, 23.437], [7.032, 6.557, 23.445], [8.626, 0.987, 15.806], [2.843, 10.041, 19.727], [4.447, 8.309, 22.34], [2.694, 6.597, 19.815], [3.075, 8.309, 23.81], [8.072, 10.022, 19.751], [8.094, 6.475, 19.722], [4.204, 8.388, 20.16], [7.028, 3.057, 23.442], [6.856, 9.801, 17.745], [8.154, 3.067, 19.743], [5.374, 4.777, 18.566], [0.632, 1.308, 23.87], [6.947, 8.288, 19.879], [3.075, 4.807, 23.808], [9.695, 1.308, 22.342], [0.351, 1.231, 18.294], [5.884, 8.311, 23.87], [5.557, 3.056, 22.052], [4.157, 1.312, 20.169], [9.452, 1.335, 20.142], [5.812, 1.484, 16.412], [5.403, 1.342, 18.456], [3.034, 6.559, 21.854], [9.455, 8.362, 20.209], [5.56, 6.559, 22.055], [4.442, 1.307, 22.342], [0.634, 4.81, 23.867], [4.133, 6.547, 18.432], [8.283, 10.058, 21.859], [7.03, 10.058, 23.442], [9.693, 4.808, 22.342], [8.325, 8.308, 23.815], [5.467, 8.242, 18.462], [0.634, 8.305, 23.868], [2.705, 3.058, 19.761], [0.231, 8.314, 18.528], [5.024, 7.983, 16.415], [9.406, 4.704, 20.117], [1.531, 9.932, 18.123], [7.994, 7.577, 16.283], [8.282, 6.558, 21.859], [0.309, 6.557, 22.048], [5.883, 4.807, 23.867], [1.417, 2.946, 18.122], [1.637, 1.245, 19.899], [4.446, 4.807, 22.338], [5.881, 1.307, 23.868], [3.028, 3.053, 21.855], [3.074, 1.309, 23.818], [4.153, 4.703, 20.21], [8.279, 3.061, 21.858], [1.628, 8.329, 20.075], [5.561, 10.059, 22.049], [3.182, 6.523, 16.362], [0.314, 6.786, 14.022], [8.51, 9.486, 16.305], [1.841, 4.822, 16.232], [7.684, 2.577, 16.424], [4.3, 10.095, 18.152], [10.446, 8.815, 16.288], [9.418, 10.059, 18.22], [1.894, 7.724, 14.944], [5.343, 9.97, 15.607], [6.716, 6.124, 15.894], [6.663, 3.117, 18.194], [0.34, 4.889, 17.998], [3.484, 2.346, 14.184], [9.497, 6.644, 18.298], [7.19, 9.42, 14.576], [2.735, 2.905, 16.142], [0.507, 2.16, 13.144], [4.972, 5.06, 16.472], [7.099, 4.63, 11.386], [1.602, 6.875, 17.977], [9.072, 7.669, 13.732]]}, "structure_after_r2SCAN": {"cell_angstrom": [10.5, 10.5, 29.0], "elements": "O O O Si O O Si Si O O O O O O Si O O Si Si O O O Si O O Si Si Si Si O O O Si Si O O O O O O O O O Si O Si O O O O O O Si Si Si O Si O Si O Si O O Si O Si Si O O O O O O O Hf O O O Hf O O O Hf O O O O Hf Hf Hf O Hf Hf Hf O Hf Hf O Hf O Hf Hf O O O Hf Hf O O O O O Hf O O O Hf O O O Hf Hf O Hf O Hf Hf O O O O O O O O O Hf O O O O O O O Y Zr Zr O Zr O O O O Y Zr O Y O O O Y O O O O O", "tags": "0010101110110011100001100000111101010111100011001100110001111111000011002121222112111212221121211121112122122111121222122221211111122211222212121111111111111111111111", "positions_angstrom": [[1.993, 1.491, 8.724], [4.124, 2.274, 7.328], [2.566, 0.524, 12.06], [9.264, 4.665, 5.803], [0.218, 4.602, 13.995], [5.684, 2.677, 5.296], [6.121, 10.207, 8.635], [4.116, 4.262, 10.777], [8.647, 3.275, 9.68], [8.797, 4.752, 7.358], [3.666, 9.861, 14.224], [1.118, 5.88, 9.683], [2.145, 7.383, 7.788], [10.11, 0.345, 8.48], [6.623, 5.496, 10.247], [6.819, 6.364, 13.763], [3.48, 3.716, 9.421], [0.971, 0.713, 7.717], [4.201, 2.12, 5.722], [4.209, 0.537, 5.36], [8.827, 8.846, 5.813], [4.876, 2.94, 11.328], [10.181, 9.822, 9.827], [0.707, 1.694, 6.434], [6.186, 9.282, 5.792], [2.077, 8.446, 6.555], [9.853, 7.606, 6.123], [4.667, 9.713, 6.18], [5.703, 1.55, 11.094], [7.093, 8.376, 12.042], [8.728, 9.229, 10.171], [6.625, 4.709, 8.833], [0.854, 7.152, 8.752], [10.555, 3.457, 12.844], [7.365, 2.613, 7.427], [5.063, 5.577, 10.62], [4.688, 10.034, 7.769], [0.678, 8.537, 9.668], [0.807, 9.862, 13.561], [0.128, 0.245, 11.101], [5.13, 0.47, 12.171], [10.065, 7.369, 7.749], [2.804, 2.816, 5.149], [7.881, 3.848, 8.344], [5.78, 1.019, 9.554], [8.105, 3.212, 11.236], [1.689, 9.894, 7.16], [1.978, 3.761, 7.426], [1.068, 6.611, 12.212], [7.512, 6.817, 10.037], [3.549, 8.567, 5.88], [7.71, 10.076, 7.816], [3.799, 0.634, 13.106], [1.429, 5.408, 11.21], [2.926, 2.761, 8.295], [8.186, 3.61, 5.13], [1.425, 3.113, 6.04], [6.166, 8.972, 9.666], [7.627, 7.725, 13.414], [0.536, 4.085, 11.429], [7.416, 8.368, 10.474], [9.021, 3.112, 12.543], [7.228, 1.88, 11.451], [0.989, 0.535, 12.436], [9.304, 6.249, 5.386], [7.235, 2.443, 5.805], [7.643, 9.903, 6.206], [7.726, 0.898, 5.514], [7.025, 5.742, 17.846], [2.912, 4.892, 11.635], [0.268, 4.088, 5.47], [0.856, 7.983, 5.571], [8.761, 4.108, 23.525], [7.342, 0.527, 19.565], [2.217, 2.355, 23.149], [9.627, 2.149, 17.639], [8.759, 0.609, 23.521], [0.745, 9.357, 21.764], [10.132, 7.606, 22.05], [2.092, 4.208, 19.532], [8.082, 3.793, 15.46], [0.743, 2.358, 21.762], [1.779, 9.348, 15.156], [4.469, 2.289, 17.93], [7.315, 4.098, 19.687], [3.468, 9.363, 21.566], [1.642, 0.61, 16.079], [2.218, 9.356, 23.151], [2.218, 5.855, 23.145], [7.468, 5.856, 23.153], [9.008, 0.363, 15.554], [3.241, 9.356, 19.407], [4.884, 7.608, 22.047], [3.089, 5.93, 19.531], [3.512, 7.608, 23.517], [8.48, 9.328, 19.467], [8.502, 5.782, 19.428], [4.62, 7.716, 19.86], [7.464, 2.356, 23.15], [7.208, 9.184, 17.576], [8.571, 2.386, 19.453], [5.771, 4.097, 18.261], [1.069, 0.607, 23.577], [7.368, 7.58, 19.609], [3.512, 4.106, 23.516], [10.131, 0.606, 22.05], [0.735, 0.588, 18.039], [6.32, 7.61, 23.578], [5.994, 2.355, 21.759], [4.591, 0.591, 19.89], [9.89, 0.643, 19.845], [6.171, 0.834, 16.159], [5.847, 0.642, 18.224], [3.47, 5.858, 21.561], [9.878, 7.68, 19.914], [5.996, 5.858, 21.763], [4.879, 0.606, 22.05], [1.071, 4.109, 23.575], [4.519, 5.856, 18.152], [8.719, 9.357, 21.566], [7.467, 9.356, 23.15], [10.13, 4.107, 22.05], [8.762, 7.606, 23.523], [5.879, 7.532, 18.193], [1.071, 7.604, 23.576], [3.122, 2.388, 19.503], [0.617, 7.64, 18.232], [5.411, 7.3, 16.163], [9.831, 4.024, 19.833], [1.903, 9.24, 17.758], [8.359, 6.936, 15.981], [8.718, 5.856, 21.567], [0.746, 5.856, 21.756], [6.32, 4.106, 23.574], [1.797, 2.296, 17.943], [2.066, 0.527, 19.61], [4.883, 4.106, 22.045], [6.318, 0.606, 23.576], [3.465, 2.352, 21.562], [3.51, 0.608, 23.525], [4.586, 4.008, 19.926], [8.716, 2.36, 21.566], [2.025, 7.678, 19.779], [5.998, 9.358, 21.757], [3.529, 5.896, 16.057], [0.422, 6.612, 14.041], [8.784, 8.887, 16.018], [2.231, 4.175, 16.044], [8.033, 1.948, 16.124], [4.657, 9.434, 17.804], [10.722, 8.166, 15.849], [9.802, 9.366, 17.909], [2.292, 7.282, 14.789], [5.44, 9.379, 15.463], [7.038, 5.522, 15.571], [7.064, 2.41, 17.935], [0.732, 4.215, 17.744], [3.824, 1.939, 14.006], [9.879, 5.977, 17.989], [7.28, 8.923, 14.501], [3.18, 2.321, 15.979], [0.72, 2.0, 13.125], [5.325, 4.394, 16.19], [7.306, 4.606, 11.407], [1.983, 6.216, 17.708], [9.237, 7.541, 13.468]]}, "run_times": ["melt and quench of 2 cells with the learned potential PET-MAD, 64 runs (166 atoms): 2,063 to 6,118 s each on 4 vCPUs (AMD EPYC, Intel Xeon).", "r²SCAN relaxation, 128 runs (166 atoms): 125 to 1,102 s each on 16 vCPUs (AMD EPYC, Intel Xeon).", "HSE06 single point, 4 runs (166 atoms): 423 to 1,475 s each on 16 vCPUs (AMD EPYC, Intel Xeon)."]}